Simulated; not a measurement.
{"formula": "YOBr", "space_group": "R-3m", "property": "refractive index and optical absorption", "method": {"name": "r²SCAN+rVV10 by independent particles, moved to HSE06's gap, without excitons, local fields, phonons or spin–orbit coupling", "program": "dft", "known_error": "In our tests on 54 crystals with direct gaps over 1.2 eV, it missed the refractive index measured below the gap by 3% on average, while Abbe numbers were about a quarter too high, and absorption near the edge was often only half the measured."}, "notes": ["Local fields would lower the index and the absorption most for light polarised perpendicular to its layers. In our tests on four layered semiconductors, that index less the one within the layers was 0.2 to 0.6 too high, so a large birefringence may be half the real one, and a small one many times too small or of the wrong sign.", "The remaining notes are on the crystal's structure and ground state.", "The gap in r²SCAN+rVV10 is typically 20 to 30% too narrow, by our tests."], "caution": "Some of these results are doubtful; see the notes after them.", "structure": {"cell": {"a": 3.817, "c": 29.67}, "sites": [["Y", "6c", 0, 0, 0.2144], ["O", "6c", 0, 0, 0.138], ["Br", "6c", 0, 0, 0.3875]], "relaxed_in": "r²SCAN+rVV10", "starting_structure": "a calculated one from the Alexandria database"}, "values": {"refractive_index_at_long_wavelengths": 1.94, "electronic_permittivity": 3.76, "refractive_index_at_589_nm": 1.98, "refractive_index_at_589_nm_by_polarisation": {"across c": 1.97, "along c": 1.98}, "birefringence_at_long_wavelengths": 0.004, "birefringence_at_589_nm": 0.004, "abbe_number": 38, "onset_of_direct_absorption_at_1_per_μm_eV": 5.54, "onset_above_band_gap_eV": 0.63, "onset_of_direct_absorption_at_10_per_μm_eV": 6.1, "direct_absorption_at_589_nm_per_μm": 0, "efficiency_of_an_ideal_solar_cell_0.5_μm_thick_by_direct_absorption_percent": 0.0}, "ground_state": {"method": "r²SCAN+rVV10", "program": "dft", "energy_above_hull_meV_per_atom": 20, "magnetic_order": "none"}, "notes_on_the_results": {"notes": ["Every transition is moved up by 0.78 eV, which makes the least direct gap 5.39 eV, as in HSE06. The band gap in HSE06 is 4.91 eV, and without phonons nothing is absorbed between the two.", "The transition across r²SCAN+rVV10's least direct gap, at Γ, is weak: its Kane energy 2|p|²/m is 0.63 eV, as a mean over polarisations (0.94 across c and 0.00 along c). That is summed over the 2 transitions within about 0.03 eV of the lowest. The first transition at that point whose mean Kane energy is 1 eV or more lies 0.16 eV higher.", "Some polarisation reaches 1 per μm at 5.50 eV, and at 5.74 eV all of them do, a spread of 0.24 eV. By axis, it is first reached at 5.74 eV across c and 5.50 eV along c.", "Up to 12 eV, the mean ε₂, smoothed by 0.1 eV, has a peak of 8.2 at 9.9 eV.", "Spin–orbit coupling, which is left out, narrows the least direct gap by 0.18 eV, and may move the onsets by as much.", "The onsets share the error of HSE06's gap. In our tests on crystals other than halides to which it gave 4 to 6 eV, HSE06 missed 14 measured band gaps by 0.4 eV on average, nearly always too narrow, and 28 edges of absorption by as much, either way.", "The remaining notes are on the crystal's structure and ground state.", "The crystal lies 20 meV per atom above another structure of this formula, one from the Materials Project in space group P4/nmm."]}, "run_times": {"this_property": ["HSE06 single point with band energies (6 atoms, 49 k-points, bands at 3 k-points): 10 s on 16 vCPUs (Intel Xeon).", "r²SCAN+rVV10 single point with independent-particle optics (6 atoms, 169 k-points, 59 bands, k·p interpolation between the k-points): 25 s on 4 vCPUs (Intel Xeon).", "r²SCAN+rVV10 single point with independent-particle optics (6 atoms, 169 k-points, 1 k-point for the optics, 25 empty bands): 14 s on 4 vCPUs (Intel Xeon).", "Together these used 5.3 vCPU-minutes."]}}